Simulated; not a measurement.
{"formula": "Ca2Ge", "space_group": "Pnma", "property": "the band gap in LAK, TASK, mTASK or HLE17, semilocal stand-ins for a hybrid", "method": {"name": "a meta-GGA made for gaps, starting from the crystal as relaxed in r²SCAN", "program": "VASP 6.6.1", "settings": {"functional": "HLE17"}, "run_in": "HLE17", "in_general": "Each meta-GGA is self-consistent on the ground state's structure and magnetic order, without spin–orbit coupling. In our tests against measured gaps, mean errors for s–p semiconductors and wide-gap insulators were: TASK +0.1 and −0.5 eV, mTASK +0.4 and +0.5, LAK −0.2 and −2.4, HLE17 −0.3 and −1.7, and r²SCAN −0.6 and −2.5. All were low for oxides with empty d shells, and TASK averaged −0.7 in oxides and fluorides. VASP gives the levels, and our own scripts find the band edges. Any check in GPAW calls Libxc through a wrapper of our own for LAK and HLE17, and makes some of its PAW files afresh.", "caveats": ["HLE17's authors scaled its exchange and correlation empirically, partly to match semiconductors' measured band gaps, and this crystal may have been among those used.", "This is the usual orthorhombic Ca₂Ge. A hexagonal structure has also been reported, whose bonds are implausible."]}, "structure": {"cell": {"a": 7.654, "b": 4.832, "c": 9.015}, "sites": [["Ca", "4c", 0.0188, 0.25, 0.1768], ["Ca", "4c", 0.1531, 0.25, 0.5757], ["Ge", "4c", 0.2536, 0.25, 0.8966]], "relaxed_in": "r²SCAN", "starting_structure": "a calculated one from the Materials Project"}, "values": {"band_gap_in_HLE17_in_eV": 0.66, "excess_of_the_least_direct_gap_over_the_band_gap_in_HLE17_in_eV": 0}, "notes_on_the_results": {"notes": ["Band gap in HLE17, by VASP, on the structure that r²SCAN gave: 0.66 eV, direct, at Γ.", "Band gap in r²SCAN itself, by our DFT code in the ground state: 0.60 eV, direct, at Γ."]}, "run_times": {"this_calculation": ["VASP, HLE17 ground state and band-edge search (12 atoms, 60 k-points): 6.8 min on 16 vCPUs (Intel Xeon)."]}}